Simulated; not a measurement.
{"formula": "SrCa2MnCl8", "space_group": "P2/m", "property": "magnetocrystalline anisotropy and orbital moments", "method": {"name": "r²SCAN with spin–orbit coupling, in the projected form, by second variation", "program": "dft", "known_error": "On insulators with first-row d³ or high-spin d⁵ ions in our tests, it missed the measured anisotropy by up to 0.35 meV per magnetic atom. On eight of those in the DFT code, second variation missed by up to 0.13 meV, which was half of that crystal's measured value, and gave the wrong sign for one with a tiny anisotropy. r²SCAN has no unique form for spins that can tilt. On 60 random magnets with small cells, in the DFT code but with older PAW data and coarser k-meshes, the spin–orbit part in its multicollinear form, which we trust less, differed from the projected form's by a median of 21%, and had the other sign for 6. In the projected form, second variation came within 10% of self-consistent runs for 56 of the 58 of those that had both."}, "notes": ["These values belong to the calculated collinear order, which may well not be the real one, and another order would have others.", "The anisotropy is for 0 K, and includes the dipolar energy. We haven't tested the orbital moments against measurements.", "The remaining notes are on the crystal's structure and ground state.", "In our tests on five chlorides and bromides, the gap in r²SCAN with a U was up to 1.5 eV too narrow.", "r²SCAN+U+rVV10 can choose the wrong magnetic order, or give one to a crystal that really has none."], "caution": "Some of these results are doubtful; see the notes after them.", "structure": {"cell": {"a": 6.139, "b": 8.23, "c": 6.409, "beta": 90.35}, "sites": [["Sr", "1a", 0, 0, 0], ["Ca", "2l", 0.5, 0.2607, 0.5], ["Mn", "1b", 0, 0.5, 0], ["Cl", "2m", 0.2676, 0, 0.6405], ["Cl", "2n", 0.2499, 0.5, 0.6726], ["Cl", "4o", 0.236, 0.2769, 0.156]], "relaxed_in": "r²SCAN+U+rVV10 (U = 1.7 eV on Mn)", "starting_structure": "a calculated one from the Alexandria database"}, "values": {"anisotropy_constant_MJ_per_m3": 0.0031, "anisotropy_energy_meV_per_magnetic_atom": 0.0062, "easy_axis": "[104]", "hard_axis": "b", "direction_is_clear_of_the_known_error": false, "spin_magnetisation_T": 0.18, "orbital_moments_μB": {"spins along [104]": {"Mn": 0.004}, "spins along [1 0 −0.23]": {"Mn": 0.004}}}, "ground_state": {"method": "r²SCAN+U+rVV10", "program": "dft", "energy_above_hull_meV_per_atom": 39, "magnetic_order": "ferromagnetic", "kind_of_order_is_decided_in_this_method": false}, "notes_on_the_results": {"notes": ["Spin–orbit coupling is added to the collinear state by second variation. In r²SCAN the spin moments within atomic spheres are Mn 4.48 μB. This calculation leaves out the U, so its moments and gap differ from the ground state's. Without spin–orbit coupling, and on a rough k-mesh, the gap is about 3.8 eV.", "The easiest direction comes out as [104]. Spins along [1 0 −0.23] cost 0.0062 meV per magnetic atom more, and along b, the hardest, 0.0158. The barrier between the first two is K = 0.0031 MJ/m³. K is less than semilocal functionals usually miss by in an insulator, so which direction is easier isn't settled.", "In meV per magnetic atom, the energy along [1 0 −0.23] less that along [104] is made of +0.0080 from spin–orbit coupling in second variation and −0.0018 from the dipolar fields between the atoms (without a sample's shape). Half the change in each element's spin–orbit energy is Sr +0.0003, Ca +0.0004, Mn +0.0039, Cl +0.0034. That splits what two elements cause together equally between them, and would add up to the first part if second order were exact.", "Orbital moments are means over a site's atoms, projected on orthogonalised (Löwdin) atomic orbitals, in second variation, and positive where parallel to the atom's spin.", "The anisotropy field 2|K|/M would be 0.043 T and the hardness 0.35, but no field, magnetic hardness or energy product is given as a value, since K's sign isn't settled.", "The dipolar part is summed over the spin density of the run without spin–orbit coupling. It leaves out each atom's field on itself, taking an atom to be all the points that lie nearest to it. With touching spheres as the atoms, it would be −0.0014 meV per magnetic atom, in place of −0.0018.", "In its projected form, r²SCAN sees the spin density only along the direction that is being tested, so a tilt of the spins away from that direction has no exchange field.", "The finest k-mesh has 288 points, with a smearing of 0.05 eV. The directions are compared by their free energies at that smearing. The PAW data and the cutoff, of 528 eV, are the defaults of the DFT code.", "The remaining notes are on the crystal's structure and ground state.", "The magnetic order is undecided, since the lowest states are too close to rank with confidence.", "The gap depends on the order: in r²SCAN+U+rVV10 and on the same k-points, another state, with opposed spins and no net moment, has a gap that is 0.13 eV wider."]}, "run_times": {"this_property": ["r²SCAN single point (12 atoms, 36 k-points, spin-polarised): 17 s on 4 vCPUs (Intel Xeon).", "NumPy and SciPy, dipolar sum over the spin density: 11 s on 4 vCPUs (Intel Xeon).", "r²SCAN single point with force-theorem magnetic anisotropy, continued from the converged state (12 atoms, 36 k-points, 288-point k-mesh for the non-self-consistent bands, spin-polarised): 2.5 min on 4 vCPUs (Intel Xeon).", "Together these used 12 vCPU-minutes."]}}